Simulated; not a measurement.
{"formula": "Li2VO(P2O7)", "space_group": "P2_1/c", "property": "magnetic ground state among collinear orders", "method": {"name": "r²SCAN+U (U = 1 eV on V)", "program": "dft", "known_error": "On oxides and halides with a U in our tests, it told rightly whether a magnet has a net moment or is an antiferromagnet in 158 of 184, missed measured ordered moments by 0.3 μB on average, and gave an order to 10 of 11 that really have none. Its competing phases and elements may have used any of our builds. Put on one zero, their energies agreed within 0.13 meV per atom in nine of ten, but about one magnetic run in fifty ended in another state."}, "notes": ["The moments are spins alone, and a site's is that within a sphere whose radius is about 0.4 of its atom's shortest bond.", "A label such as O7 counts that element's sites, in the structure's order.", "A U can give moments to a compound with one d electron that really has none, as it does the metal SrVO₃, and VO₂, whose ions really pair."], "caution": "Some of these results are doubtful; see the notes after them.", "structure": {"cell": {"a": 7.442, "b": 12.5, "c": 6.177, "beta": 97.9}, "sites": [["Li", "4e", 0.0571, 0.1142, 0.4581], ["Li", "4e", 0.4038, 0.2429, 0.2997], ["V", "4e", 0.2745, 0.581, 0.7527], ["P", "4e", 0.1371, 0.1426, 0.9661], ["P", "4e", 0.3299, 0.5247, 0.2624], ["O", "4e", 0.0278, 0.6428, 0.7108], ["O", "4e", 0.1209, 0.0734, 0.1625], ["O", "4e", 0.1993, 0.5366, 0.0479], ["O", "4e", 0.2135, 0.2466, 0.5171], ["O", "4e", 0.278, 0.5992, 0.436], ["O", "4e", 0.3001, 0.0944, 0.8433], ["O", "4e", 0.4006, 0.6814, 0.8382], ["O", "4e", 0.4733, 0.0322, 0.2715]], "relaxed_in": "r²SCAN+U (U = 1 eV on V)", "starting_structure": "a calculated one from the Materials Project"}, "values": {"magnetic_order": "antiferromagnetic", "kind_of_order_is_decided_in_this_method": true, "net_moment_μB_per_formula_unit": 0.0, "site_moments_μB": {"V": [0.73, -0.73], "O7": [0.12, -0.12]}, "list_of_orders": [{"order": "spins opposed in all of the V–V pairs at 4.68 Å, none at 5.20 Å and all at 5.23 Å", "energy_meV_per_magnetic_atom": -1.4}, {"order": "spins opposed in all of the V–V pairs at 4.68 Å, none at 5.20 Å and none at 5.23 Å", "energy_meV_per_magnetic_atom": -1.4}, {"order": "spins opposed in none of the V–V pairs at 4.68 Å, none at 5.20 Å and half at 5.23 Å", "energy_meV_per_magnetic_atom": -1.3}, {"order": "the ground state's order (spins opposed in all of the V–V pairs at 4.68 Å, all at 5.20 Å and all at 5.23 Å)", "energy_meV_per_magnetic_atom": -1.3}, {"order": "parallel spins", "energy_meV_per_magnetic_atom": 0}]}, "ground_state": {"method": "r²SCAN+U", "program": "dft", "energy_above_hull_meV_per_atom": 33}, "notes_on_the_results": {"notes": ["By their coarse meshes of k-points, the list's energies can be several meV off.", "Spins are opposed in all of the V–V pairs at 4.68 Å and in all at 5.20 Å. The spins form alternating (001) layers, 3.1 Å apart.", "This is the lowest state found from 14 collinear starts. The list's distances and energies, per V, are from rougher runs with fewer k-points, on the structure relaxed from parallel spins. With the full k-points, and relaxed only where that promised a gain, this state lies 1.3 meV per V below parallel spins. Relaxing this order promised next to no gain, so its structure is the one to which the parallel start relaxed. The order that is lowest in the list has no final run to set against this one, so the pattern of the opposed spins is in doubt. The list leaves out further states, from −1.3 up.", "The electrons with a U may settle in several states, and this is the lowest that a search found in this cell."]}}